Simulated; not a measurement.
{"material": "amorphous SiO₂/largely crystalline HfO₂ with an oxide layer of Hg", "family": "dipole layers between amorphous silica and largely crystalline hafnia", "design": {"dopant": "Hg", "codopant": null, "share": 50}, "added_cations_1e14_per_cm2": {"Hg": 7.26}, "method": "Learned potentials made this structure. NEP89 quenched the two films, and PET-MAD relaxed them, and then, with every mass set to 25 u, melted the middle of the stack at 5000 K, held it at 3200 K for 4.5 ps, cooled it to 1400 K in 9 ps and then to 100 K, and relaxed it. r²SCAN at 500 eV (PAW, Γ point, dipole correction) then relaxed it for up to 12 steps, towards 0.12 eV/Å. Atoms tagged 0 stayed where the potentials put them, and those tagged 2 moved as one body. The undoped stacks' and crystalline oxides' values were calculated beforehand in the DFT code, with the same PAW files. A threshold shift is the vacuum step of a blank, which is the same stack with a layer of HfO₂, less this stack's.", "check_against_measurements": "This method missed its check: for six elements, differences between mean shifts were 0.32 V off, where 0.25 was allowed and predicting no change gives 0.44. That supports a large change's direction, and not its size. The other quantities are unchecked. No measured shift was compared for Hg.", "limits": "There is no silicon channel, gate metal or fixed charge, and the layer was put at the interface by hand. The potentials have no explicit long-range electrostatics. PET-MAD's energies favour large dipoles more than r²SCAN's do, so it probably exaggerates differences between layers. The slab's free faces can set its gap. The melt's height is fixed by an assumed volume for each oxide, which the added thickness mostly repeats.", "note": "This is one small glass. Its step scatters from glass to glass by 0.6 to 1.2 V, depending on the layer, so only the mean of many is a prediction. A state's shares are as the DFT code divides it among the atoms, and another division would give other shares.", "zero_of_the_shifts": "The blank only adds HfO₂ to HfO₂, which should shift nothing, yet its vacuum step lies 0.26 ± 0.05 V from that of the stack with no layer, for an unknown cause. So the zero of these shifts is unsure by about that much, and those from the blank were mostly more negative than the measured ones.", "left_out_of_the_mean_because": "the gap was under 0.2 eV", "r2SCAN": {"vacuum_step_hafnia_less_silica_eV": -0.462, "slab_gap_eV": 0.048, "highest_filled_state_shares": {"O": 0.94, "Si": 0.0, "Hf": 0.04, "Hg": 0.02}, "lowest_empty_state_shares": {"O": 0.83, "Si": 0.0, "Hf": 0.02, "Hg": 0.14}, "threshold_shift_V": -0.903, "largest_force_left_eV_per_angstrom": 0.254, "dopants": {"Hg": {"effective_coordination_number": 3.39, "oxygen_bond_angstrom": 2.203, "share_of_its_oxygens_on_Si": 0.4, "share_of_its_oxygens_on_Hf": 0.8}}, "Si_O_Si_bridges": 41, "oxygens_on_one_Si": 14, "O_O_bonds": 0}, "structure_from_the_learned_potentials": {"cell_angstrom": [10.5, 10.5, 29.0], "elements": "O O O O O Si Si O Si Si Si Si O O O O O O Si O O O Si O Si Si O Si Si O O O O O O Si O O O O Si O O O O Si Si Si O O O Si Si Si O O O O O O O Si O O O Si O O Si Si O O Hf O O O Hf Hf O O O O Hf O O Hf O O Hf O Hf O O O Hf O O O O O Hf Hf O O O O O O O Hf O O O O O O O Hf Hf Hf Hf O O O O O Hf O O Hf Hf O O Hf Hf O O Hf Hf O Hf Hf O O Hg O O O Hg O Hg Hg Hg O O Hg O Hg O Hg", "tags": "0001110111010010110000111011001110100011000101001010110000100111100011111221121121211121112222111222211222222112111211222111222222121121121112211111111111111111", "positions_angstrom": [[0.65, 7.372, 8.589], [7.923, 1.244, 8.818], [8.606, 9.774, 5.805], [5.241, 5.17, 15.383], [3.865, 6.217, 10.903], [7.855, 6.748, 9.958], [7.054, 9.508, 6.247], [5.549, 4.747, 12.142], [8.166, 3.939, 9.409], [5.471, 3.545, 11.047], [3.577, 5.791, 7.18], [5.997, 0.689, 11.479], [9.646, 9.429, 8.112], [1.666, 3.479, 5.253], [8.995, 7.917, 10.157], [0.365, 2.667, 7.351], [7.821, 3.154, 14.213], [1.756, 4.369, 10.829], [6.63, 6.561, 6.983], [2.725, 1.775, 6.874], [2.504, 6.864, 6.58], [7.392, 6.573, 8.427], [1.692, 2.996, 11.902], [0.29, 3.194, 12.683], [6.706, 2.424, 15.162], [6.426, 0.661, 8.555], [5.595, 0.442, 9.899], [8.608, 1.414, 10.286], [10.016, 9.482, 6.544], [9.395, 3.806, 5.48], [9.142, 2.936, 10.216], [8.678, 5.344, 10.081], [9.411, 9.729, 13.991], [0.58, 0.2, 6.361], [3.377, 4.05, 19.977], [1.262, 1.297, 7.364], [8.175, 3.65, 7.793], [7.003, 2.709, 5.554], [6.661, 3.666, 9.949], [4.137, 3.696, 10.126], [0.353, 3.848, 6.204], [1.536, 0.612, 8.793], [5.041, 6.431, 7.271], [2.933, 3.27, 12.848], [3.737, 4.37, 6.434], [3.611, 8.448, 18.643], [5.783, 1.675, 5.863], [3.136, 2.977, 5.869], [7.622, 0.969, 11.467], [4.432, 2.27, 5.136], [0.906, 9.222, 10.347], [7.929, 3.869, 6.206], [3.166, 4.978, 10.121], [0.98, 0.386, 10.284], [6.676, 9.743, 7.82], [6.801, 7.912, 6.078], [5.627, 1.62, 7.497], [6.175, 0.134, 5.421], [4.463, 7.112, 18.268], [0.434, 5.36, 6.821], [0.163, 8.031, 6.128], [10.285, 8.523, 9.334], [9.908, 0.548, 10.495], [5.403, 2.161, 11.821], [4.992, 7.196, 13.128], [0.928, 6.899, 7.034], [2.892, 5.455, 8.611], [7.207, 5.324, 6.096], [5.259, 6.367, 11.84], [5.751, 4.724, 16.817], [1.732, 1.496, 11.206], [6.499, 4.028, 19.781], [1.506, 4.757, 16.455], [1.507, 0.113, 21.851], [10.252, 8.218, 23.861], [2.508, 5.604, 14.876], [5.105, 0.069, 19.636], [3.255, 1.529, 22.335], [8.397, 0.866, 17.994], [8.796, 3.716, 18.661], [6.756, 0.16, 23.806], [8.78, 6.815, 18.126], [10.253, 6.778, 22.338], [3.141, 6.512, 20.233], [4.487, 4.321, 17.789], [8.263, 5.478, 19.508], [5.003, 7.892, 22.048], [2.024, 8.568, 18.266], [3.382, 2.631, 18.529], [7.184, 0.95, 15.473], [5.004, 9.366, 23.436], [8.515, 5.364, 21.852], [3.254, 0.16, 23.808], [8.501, 7.89, 22.05], [3.88, 3.933, 14.489], [3.423, 1.387, 20.158], [9.977, 8.958, 19.784], [6.75, 8.218, 23.864], [5.004, 2.644, 22.044], [6.755, 5.409, 23.807], [5.004, 4.115, 23.435], [1.675, 5.256, 19.752], [5.211, 2.493, 14.618], [10.257, 5.409, 23.811], [3.254, 5.411, 23.809], [3.255, 8.22, 23.862], [8.515, 0.112, 21.852], [1.506, 5.363, 21.852], [10.256, 0.158, 23.809], [8.798, 10.214, 15.825], [6.702, 3.335, 16.609], [8.504, 2.641, 22.049], [10.125, 1.256, 20.214], [10.022, 9.094, 16.904], [3.735, 9.102, 20.133], [1.503, 7.891, 22.051], [2.003, 1.179, 17.768], [10.49, 7.781, 18.279], [3.252, 6.78, 22.337], [6.752, 6.78, 22.338], [1.504, 9.365, 23.437], [5.21, 1.716, 18.28], [6.812, 9.397, 19.421], [6.572, 5.658, 17.823], [5.009, 0.117, 21.851], [10.256, 2.968, 23.859], [8.504, 9.364, 23.437], [6.752, 2.97, 23.86], [1.507, 2.641, 22.047], [1.506, 4.114, 23.436], [8.569, 10.347, 19.782], [3.256, 2.969, 23.861], [6.677, 6.574, 20.261], [4.987, 5.499, 19.607], [6.753, 1.531, 22.336], [10.307, 6.16, 20.121], [10.024, 1.452, 15.564], [8.507, 4.115, 23.436], [7.116, 2.524, 18.637], [6.889, 1.292, 20.244], [9.748, 2.955, 14.408], [10.255, 1.528, 22.335], [5.005, 5.365, 21.85], [2.774, 3.249, 15.964], [6.142, 9.18, 14.11], [7.326, 8.744, 15.723], [1.508, 3.731, 18.305], [5.477, 10.013, 12.366], [1.536, 10.355, 19.66], [3.297, 9.536, 14.588], [3.019, 7.571, 14.703], [10.371, 2.116, 17.977], [0.552, 5.934, 12.127], [4.44, 9.654, 17.868], [1.305, 6.18, 17.849], [10.108, 8.044, 13.25], [6.578, 6.871, 10.932], [2.614, 0.057, 16.173], [10.327, 4.411, 15.541], [6.624, 7.986, 17.633]]}, "structure_after_r2SCAN": {"cell_angstrom": [10.5, 10.5, 29.0], "elements": "O O O O O Si Si O Si Si Si Si O O O O O O Si O O O Si O Si Si O Si Si O O O O O O Si O O O O Si O O O O Si Si Si O O O Si Si Si O O O O O O O Si O O O Si O O Si Si O O Hf O O O Hf Hf O O O O Hf O O Hf O O Hf O Hf O O O Hf O O O O O Hf Hf O O O O O O O Hf O O O O O O O Hf Hf Hf Hf O O O O O Hf O O Hf Hf O O Hf Hf O O Hf Hf O Hf Hf O O Hg O O O Hg O Hg Hg Hg O O Hg O Hg O Hg", "tags": "0001110111010010110000111011001110100011000101001010110000100111100011111221121121211121112222111222211222222112111211222111222222121121121112211111111111111111", "positions_angstrom": [[0.65, 7.372, 8.589], [7.923, 1.244, 8.818], [8.606, 9.774, 5.805], [5.652, 4.954, 15.292], [3.97, 6.171, 10.896], [7.923, 6.716, 9.933], [7.054, 9.508, 6.247], [5.547, 4.656, 12.201], [8.261, 3.933, 9.393], [5.545, 3.515, 11.018], [3.577, 5.791, 7.18], [6.051, 0.675, 11.462], [9.646, 9.429, 8.112], [1.666, 3.479, 5.253], [9.002, 7.927, 10.154], [0.365, 2.667, 7.351], [8.159, 2.988, 14.187], [1.937, 4.23, 10.802], [6.63, 6.561, 6.983], [2.725, 1.775, 6.874], [2.504, 6.864, 6.58], [7.392, 6.573, 8.427], [1.886, 2.909, 11.84], [0.432, 3.142, 12.576], [7.06, 2.212, 15.113], [6.426, 0.661, 8.555], [5.613, 0.412, 9.902], [8.66, 1.408, 10.261], [10.016, 9.482, 6.544], [9.395, 3.806, 5.48], [9.241, 2.915, 10.169], [8.808, 5.347, 10.001], [9.657, 9.689, 13.753], [0.58, 0.2, 6.361], [3.782, 3.782, 19.873], [1.262, 1.297, 7.364], [8.175, 3.65, 7.793], [7.003, 2.709, 5.554], [6.796, 3.68, 10.025], [4.292, 3.714, 10.019], [0.353, 3.848, 6.204], [1.536, 0.612, 8.793], [5.041, 6.431, 7.271], [3.051, 3.101, 12.898], [3.737, 4.37, 6.434], [4.059, 8.217, 18.493], [5.783, 1.675, 5.863], [3.136, 2.977, 5.869], [7.662, 0.992, 11.444], [4.432, 2.27, 5.136], [0.926, 9.191, 10.341], [7.929, 3.869, 6.206], [3.252, 4.946, 10.094], [1.02, 0.339, 10.287], [6.676, 9.743, 7.82], [6.801, 7.912, 6.078], [5.627, 1.62, 7.497], [6.175, 0.134, 5.421], [4.94, 6.879, 18.195], [0.434, 5.36, 6.821], [0.163, 8.031, 6.128], [10.294, 8.52, 9.329], [9.954, 0.543, 10.513], [5.415, 2.13, 11.784], [5.177, 7.131, 13.135], [0.928, 6.899, 7.034], [2.892, 5.455, 8.611], [7.207, 5.324, 6.096], [5.345, 6.294, 11.837], [6.182, 4.536, 16.728], [1.846, 1.382, 11.224], [6.936, 3.837, 19.697], [1.916, 4.531, 16.357], [1.907, -0.123, 21.766], [10.652, 7.982, 23.776], [2.895, 5.395, 14.81], [5.587, -0.164, 19.548], [3.655, 1.294, 22.249], [8.867, 0.689, 17.936], [9.226, 3.558, 18.576], [7.156, -0.076, 23.721], [9.164, 6.818, 18.183], [10.653, 6.542, 22.252], [3.525, 6.271, 20.112], [4.944, 4.15, 17.734], [8.693, 5.323, 19.445], [5.403, 7.657, 21.962], [2.509, 8.332, 18.034], [3.806, 2.453, 18.347], [7.566, 0.753, 15.453], [5.404, 9.13, 23.351], [8.915, 5.128, 21.766], [3.654, -0.076, 23.722], [8.901, 7.654, 21.964], [4.282, 3.745, 14.361], [3.716, 1.111, 19.996], [10.6, 8.919, 19.534], [7.15, 7.983, 23.779], [5.404, 2.408, 21.959], [7.155, 5.173, 23.721], [5.404, 3.879, 23.35], [2.047, 5.028, 19.686], [5.58, 2.271, 14.527], [10.657, 5.173, 23.726], [3.654, 5.175, 23.724], [3.655, 7.984, 23.777], [8.915, -0.123, 21.766], [1.906, 5.127, 21.767], [10.656, -0.078, 23.724], [9.208, 10.003, 15.646], [7.067, 3.103, 16.558], [8.904, 2.405, 21.964], [10.508, 1.079, 20.133], [10.478, 8.794, 16.587], [4.141, 8.882, 19.99], [1.903, 7.655, 21.966], [2.409, 0.978, 17.639], [10.97, 7.615, 18.052], [3.652, 6.544, 22.251], [7.152, 6.544, 22.252], [1.904, 9.129, 23.352], [5.628, 1.498, 18.252], [7.258, 9.177, 19.307], [7.087, 5.464, 17.666], [5.409, -0.119, 21.766], [10.656, 2.732, 23.773], [8.904, 9.128, 23.351], [7.152, 2.734, 23.775], [1.907, 2.405, 21.962], [1.906, 3.878, 23.351], [8.986, 10.131, 19.709], [3.656, 2.733, 23.776], [7.074, 6.367, 20.17], [5.413, 5.271, 19.56], [7.153, 1.295, 22.25], [10.716, 5.955, 20.048], [10.428, 1.22, 15.483], [8.908, 3.879, 23.351], [7.548, 2.347, 18.566], [7.322, 1.076, 20.147], [10.068, 2.722, 14.367], [10.656, 1.292, 22.25], [5.405, 5.13, 21.765], [3.283, 3.076, 15.965], [6.405, 9.161, 14.037], [7.696, 8.553, 15.527], [1.896, 3.491, 18.229], [5.591, 9.99, 12.372], [1.999, 10.171, 19.584], [3.746, 9.317, 14.567], [3.365, 7.368, 14.69], [10.781, 1.955, 17.925], [0.141, 5.48, 12.357], [4.939, 9.41, 17.752], [1.657, 5.932, 17.748], [10.073, 7.843, 13.12], [6.679, 6.738, 10.952], [3.014, -0.127, 16.07], [10.736, 4.159, 15.462], [6.996, 7.77, 17.411]]}, "run_times": ["melt and quench of 2 cells with the learned potential PET-MAD, 64 runs (160 atoms): 2,447 to 7,797 s each on 4 vCPUs (AMD EPYC, Intel Xeon).", "r²SCAN relaxation, 121 runs (160 atoms): 114 to 1,939 s each on 16 vCPUs (AMD EPYC, Intel Xeon).", "HSE06 single point, 3 runs (160 atoms): 553 to 1,151 s each on 16 vCPUs (AMD EPYC, Intel Xeon)."]}